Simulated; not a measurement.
{"formula": "K2H7P3O9", "space_group": "P-1", "property": "phonon spectrum", "method": {"name": "harmonic phonons by finite displacements in r²SCAN", "program": "The DFT code for the forces and phonopy 4.13 for the interpolation, with our own scripts for the force constants and sums", "known_error": "In our tests of r²SCAN on insulators without moments, the highest optical frequency at Γ, without any longitudinal shift, was typically 1.3% from the measured one (91 crystals) and the entropy at 298 K 1.2% (62), with nine in ten within about 6 and 4%, but one soft polar mode was 30% too low."}, "notes": ["The force constants are from frozen waves at 8 distinct wavevectors, on a superlattice that is at least 15 Å across.", "The LO–TO splitting is from Born charges and ε∞ found by perturbation theory with r²SCAN.", "The optical frequencies at Γ are without the shift of the longitudinal modes.", "The sums over the modes are given whether or not the crystal survives to each temperature, and leave out anharmonicity and thermal expansion.", "An instability between the calculated wavevectors could be missed, as could a weak one to a uniform strain.", "The Debye temperature is that of a Debye spectrum with the same mean frequency, and can lie far from the usual one, which rests on the sound waves.", "The dispersion's lines are in the reciprocal axes of the conventional cell, and run from Γ up to the wave that doubles the primitive cell. A point with * is interpolated, which is least sure for the lowest branches, and can make a real mode imaginary. At ζ = 0 the longitudinal modes have their shift for that direction. Only the lowest and the highest modes are listed, and … stands for the rest.", "Wavevectors q are in the reciprocal axes of the conventional cell.", "The remaining notes are on the crystal's structure and ground state.", "The gap in r²SCAN is typically 20 to 30% too narrow, by our tests."], "caution": "Some of these results are doubtful; see the notes after them.", "structure": {"cell": {"a": 7.601, "b": 8.504, "c": 8.984, "alpha": 78.63, "beta": 67.39, "gamma": 87.57}, "sites": [["K", "2i", 0.0871, 0.0784, 0.152], ["K", "2i", 0.1842, 0.5972, 0.0971], ["H", "2i", 0.1549, 0.5885, 0.5035], ["H", "2i", 0.202, 0.2554, 0.6355], ["H", "2i", 0.2497, 0.9146, 0.4222], ["H", "2i", 0.3531, 0.2949, 0.2503], ["H", "2i", 0.4243, 0.5186, 0.6628], ["H", "2i", 0.4293, 0.9147, 0.6239], ["H", "2i", 0.4485, 0.8228, 0.2101], ["P", "2i", 0.0337, 0.7189, 0.5158], ["P", "2i", 0.3558, 0.3658, 0.7555], ["P", "2i", 0.4398, 0.8955, 0.7785], ["O", "2i", 0.0035, 0.2406, 0.6408], ["O", "2i", 0.1338, 0.3213, 0.3228], ["O", "2i", 0.1521, 0.8601, 0.5299], ["O", "2i", 0.178, 0.3747, 0.9013], ["O", "2i", 0.2465, 0.9078, 0.9072], ["O", "2i", 0.3362, 0.264, 0.6354], ["O", "2i", 0.401, 0.9895, 0.2388], ["O", "2i", 0.4711, 0.7038, 0.2026], ["O", "2i", 0.4933, 0.2825, 0.1878]], "relaxed_in": "r²SCAN", "starting_structure": "a measured one from the Crystallography Open Database"}, "values": {"has_imaginary_modes": null, "highest_frequency_cm-1": 3080, "optical_frequencies_at_gamma_cm-1": [53, 59, 61, 66, 70, 72, 73, 80, 83, 88, 91, 95, 95, 96, 101, 104, 106, 108, 111, 114, 116, 122, 124, 124, 125, 133, 134, 138, 140, 145, 146, 148, 152, 163, 165, 167, 171, 199, 203, 215, 218, 240, 243, 271, 275, 405, 408, 419, 419, 428, 436, 445, 446, 468, 468, 476, 477, 525, 528, 534, 546, 548, 557, 816, 819, 878, 878, 902, 907, 908, 917, 928, 929, 938, 941, 961, 968, 988, 993, 1002, 1004, 1011, 1014, 1018, 1022, 1025, 1029, 1035, 1038, 1043, 1044, 1059, 1063, 1076, 1079, 1159, 1165, 1179, 1183, 1202, 1211, 1269, 1269, 1270, 1273, 1288, 1290, 1308, 1308, 2435, 2439, 2490, 2498, 2501, 2507, 2519, 2522, 2604, 2619, 2898, 2907, 3034, 3046], "highest_longitudinal_frequency_at_gamma_cm-1": 3080, "frequencies_at_zone_boundary_cm-1": {"q = (0, 1/2, 0)": [25, 37, 44, 49, 56, 58, 65, 66, 78, 79, 82, 83, 87, 89, 89, 97, 101, 101, 106, 107, 110, 114, 115, 115, 117, 120, 124, 125, 127, 132, 138, 140, 142, 148, 150, 153, 159, 159, 173, 179, 199, 207, 209, 217, 247, 247, 276, 282, 404, 410, 420, 420, 432, 437, 446, 449, 470, 473, 475, 476, 525, 528, 546, 548, 550, 556, 819, 819, 877, 878, 905, 910, 913, 919, 931, 938, 939, 940, 965, 966, 988, 993, 1002, 1003, 1013, 1017, 1019, 1022, 1026, 1032, 1038, 1039, 1044, 1061, 1062, 1063, 1072, 1083, 1162, 1165, 1176, 1187, 1199, 1210, 1267, 1269, 1274, 1277, 1290, 1291, 1309, 1309, 2436, 2440, 2494, 2500, 2508, 2512, 2520, 2540, 2616, 2626, 2895, 2913, 3042, 3054], "q = (1/2, 0, 1/2)": [30, 42, 46, 54, 66, 66, 74, 75, 76, 78, 80, 84, 85, 86, 92, 93, 99, 101, 102, 107, 108, 110, 110, 113, 120, 121, 124, 125, 134, 134, 141, 141, 145, 145, 153, 153, 164, 166, 168, 170, 195, 204, 212, 221, 246, 250, 279, 280, 406, 413, 420, 422, 428, 434, 452, 453, 467, 467, 473, 477, 525, 530, 537, 544, 555, 556, 814, 823, 877, 885, 901, 902, 916, 918, 929, 933, 940, 941, 963, 964, 981, 995, 1002, 1002, 1012, 1014, 1017, 1022, 1033, 1034, 1038, 1041, 1042, 1044, 1060, 1062, 1079, 1100, 1162, 1164, 1181, 1188, 1200, 1219, 1258, 1261, 1274, 1279, 1286, 1293, 1312, 1322, 2436, 2440, 2491, 2498, 2503, 2507, 2525, 2534, 2632, 2636, 2900, 2924, 3026, 3058], "q = (0, 0, 1/2)": [31, 45, 46, 51, 56, 58, 63, 69, 73, 75, 80, 85, 87, 89, 89, 89, 96, 101, 104, 107, 108, 111, 113, 115, 120, 121, 125, 130, 132, 133, 136, 140, 145, 146, 152, 154, 159, 168, 177, 187, 203, 203, 212, 215, 241, 242, 271, 276, 408, 409, 419, 420, 428, 438, 445, 446, 468, 469, 474, 477, 526, 530, 534, 545, 552, 558, 817, 819, 878, 881, 903, 907, 908, 917, 929, 929, 939, 942, 962, 968, 986, 996, 1002, 1004, 1012, 1014, 1022, 1022, 1026, 1029, 1036, 1038, 1042, 1045, 1061, 1062, 1076, 1079, 1164, 1179, 1181, 1189, 1212, 1212, 1269, 1270, 1270, 1281, 1290, 1290, 1309, 1311, 2435, 2439, 2491, 2499, 2502, 2507, 2519, 2521, 2607, 2625, 2902, 2911, 3046, 3056], "q = (0, 1/2, 1/2)": [40, 40, 48, 53, 53, 58, 62, 66, 68, 75, 75, 76, 83, 89, 91, 93, 101, 104, 106, 106, 110, 111, 113, 116, 119, 119, 120, 123, 129, 133, 138, 144, 145, 153, 154, 159, 161, 165, 171, 176, 201, 207, 208, 215, 242, 250, 276, 277, 406, 411, 419, 420, 430, 437, 446, 447, 469, 470, 474, 477, 523, 529, 540, 546, 551, 556, 818, 819, 877, 880, 902, 911, 915, 917, 932, 935, 940, 941, 962, 966, 986, 994, 1002, 1003, 1013, 1018, 1020, 1021, 1028, 1034, 1038, 1039, 1043, 1045, 1060, 1063, 1071, 1085, 1169, 1176, 1179, 1185, 1201, 1209, 1270, 1270, 1276, 1279, 1286, 1292, 1306, 1314, 2436, 2440, 2493, 2500, 2507, 2511, 2520, 2528, 2614, 2632, 2895, 2924, 3035, 3052], "q = (1/2, 0, 0)": [40, 47, 51, 56, 58, 60, 68, 73, 80, 80, 83, 86, 88, 91, 96, 98, 99, 102, 105, 105, 106, 107, 112, 115, 116, 121, 124, 124, 133, 135, 135, 137, 143, 147, 152, 154, 161, 166, 168, 172, 199, 206, 209, 219, 243, 251, 278, 284, 407, 409, 421, 422, 429, 435, 451, 451, 466, 468, 473, 479, 524, 530, 538, 542, 551, 558, 816, 824, 877, 879, 900, 902, 916, 917, 928, 933, 940, 942, 963, 964, 986, 993, 1001, 1004, 1012, 1013, 1016, 1019, 1032, 1034, 1035, 1041, 1042, 1042, 1059, 1063, 1079, 1091, 1165, 1166, 1182, 1186, 1205, 1226, 1260, 1261, 1274, 1280, 1287, 1288, 1316, 1320, 2436, 2440, 2492, 2498, 2503, 2508, 2525, 2538, 2617, 2636, 2908, 2925, 3038, 3067], "q = (1/2, 1/2, 1/2)": [45, 51, 53, 57, 64, 66, 71, 71, 73, 76, 78, 85, 85, 93, 94, 98, 100, 104, 105, 106, 109, 111, 112, 114, 120, 121, 124, 125, 127, 132, 134, 138, 140, 142, 150, 153, 155, 165, 166, 173, 201, 210, 210, 224, 242, 251, 279, 281, 408, 409, 420, 421, 431, 435, 451, 451, 466, 471, 472, 477, 524, 531, 540, 541, 554, 557, 815, 822, 877, 881, 896, 909, 919, 923, 933, 936, 940, 940, 962, 963, 985, 987, 1002, 1002, 1011, 1014, 1017, 1022, 1030, 1036, 1036, 1041, 1042, 1050, 1062, 1063, 1088, 1092, 1161, 1165, 1183, 1188, 1202, 1210, 1259, 1263, 1271, 1282, 1287, 1295, 1311, 1322, 2434, 2440, 2493, 2499, 2506, 2511, 2529, 2536, 2622, 2636, 2898, 2923, 3034, 3052], "q = (1/2, 1/2, 0)": [46, 52, 56, 56, 62, 63, 66, 70, 73, 73, 78, 79, 89, 90, 94, 95, 96, 98, 106, 106, 108, 111, 114, 118, 120, 121, 126, 128, 131, 132, 137, 137, 141, 145, 153, 156, 160, 162, 167, 171, 198, 207, 214, 221, 238, 253, 278, 280, 407, 410, 421, 421, 431, 436, 450, 450, 467, 470, 472, 477, 526, 528, 539, 544, 550, 557, 816, 823, 876, 878, 898, 906, 921, 921, 931, 938, 940, 942, 963, 963, 984, 988, 1002, 1002, 1012, 1014, 1016, 1022, 1029, 1036, 1036, 1040, 1043, 1045, 1060, 1063, 1079, 1092, 1162, 1172, 1179, 1183, 1208, 1212, 1259, 1263, 1273, 1280, 1289, 1292, 1317, 1318, 2434, 2440, 2493, 2498, 2505, 2512, 2528, 2542, 2615, 2632, 2898, 2935, 3039, 3049]}, "dispersion_cm-1": {"(ζ, 0, 0)": {"ζ = 0": [0, 0, 0, 53, 59, 61, 66, 70, 72, 73, 80, 83, 88, 91, 95, 95, 96, "…", 2626, 2898, 2945, 3046, 3063], "ζ = 1/4*": [23, 29, 49, 53, 57, 62, 68, 72, 73, 75, 82, 83, 87, 91, 93, "…", 2632, 2902, 2937, 3041, 3066], "ζ = 1/2": [40, 47, 51, 56, 58, 60, 68, 73, 80, 80, 83, 86, 88, 91, 96, "…", 2636, 2909, 2925, 3038, 3067]}, "(0, ζ, 0)": {"ζ = 0": [0, 0, 0, 53, 59, 61, 66, 70, 72, 73, 80, 83, 88, 93, 95, 95, 96, "…", 2623, 2898, 2908, 3046, 3055], "ζ = 1/4*": [15, 21, 37, 53, 55, 61, 62, 68, 73, 77, 79, 82, 90, 93, 94, "…", 2625, 2896, 2911, 3044, 3055], "ζ = 1/2": [25, 37, 44, 49, 56, 58, 65, 66, 78, 79, 82, 83, 87, 89, 89, "…", 2626, 2895, 2913, 3042, 3054]}, "(0, 0, ζ)": {"ζ = 0": [0, 0, 0, 53, 59, 61, 67, 70, 73, 73, 80, 83, 88, 91, 95, 95, 96, "…", 2619, 2898, 2914, 3046, 3056], "ζ = 1/4*": [19, 25, 40, 53, 57, 61, 66, 69, 71, 73, 78, 84, 87, 89, 90, "…", 2622, 2900, 2913, 3046, 3056], "ζ = 1/2": [31, 45, 46, 51, 56, 58, 63, 69, 73, 75, 80, 85, 87, 89, 89, "…", 2625, 2902, 2911, 3046, 3056]}}, "density_of_states": {"bin_width_cm-1": 200, "percent_of_modes": [32, 6, 14, 0, 13, 16, 8, 0, 0, 0, 0, 0, 6, 2, 2, 2]}, "mean_frequency_cm-1": 798, "mean_frequency_by_element_cm-1": {"K": 119, "H": 1518, "P": 563, "O": 466}, "debye_temperature_of_the_mean_frequency_K": 1530, "widest_gap_cm-1": 1111, "branch_groups": [{"branches": 40, "range_cm-1": [0, 187], "kinetic_energy_percent": {"O": 52, "K": 29, "P": 16}}, {"branches": 6, "range_cm-1": [195, 257], "kinetic_energy_percent": {"O": 73, "P": 17}}, {"branches": 2, "range_cm-1": [271, 289], "kinetic_energy_percent": {"O": 82, "P": 10}}, {"branches": 6, "range_cm-1": [404, 438], "kinetic_energy_percent": {"O": 81, "P": 13}}, {"branches": 2, "range_cm-1": [445, 457], "kinetic_energy_percent": {"O": 84, "P": 12}}, {"branches": 4, "range_cm-1": [465, 479], "kinetic_energy_percent": {"O": 81, "P": 11}}, {"branches": 6, "range_cm-1": [523, 560], "kinetic_energy_percent": {"O": 57, "P": 40}}, {"branches": 2, "range_cm-1": [814, 824], "kinetic_energy_percent": {"H": 94}}, {"branches": 2, "range_cm-1": [876, 885], "kinetic_energy_percent": {"H": 93}}, {"branches": 8, "range_cm-1": [896, 943], "kinetic_energy_percent": {"O": 56, "H": 27, "P": 17}}, {"branches": 2, "range_cm-1": [961, 968], "kinetic_energy_percent": {"H": 82, "O": 14}}, {"branches": 18, "range_cm-1": [981, 1103], "kinetic_energy_percent": {"H": 63, "O": 25, "P": 12}}, {"branches": 6, "range_cm-1": [1159, 1226], "kinetic_energy_percent": {"O": 53, "P": 35, "H": 11}}, {"branches": 6, "range_cm-1": [1258, 1295], "kinetic_energy_percent": {"H": 85}}, {"branches": 2, "range_cm-1": [1306, 1323], "kinetic_energy_percent": {"H": 88}}, {"branches": 2, "range_cm-1": [2434, 2440], "kinetic_energy_percent": {"H": 97}}, {"branches": 6, "range_cm-1": [2490, 2575], "kinetic_energy_percent": {"H": 95}}, {"branches": 2, "range_cm-1": [2604, 2662], "kinetic_energy_percent": {"H": 92}}, {"branches": 2, "range_cm-1": [2894, 2952], "kinetic_energy_percent": {"H": 93}}, {"branches": 2, "range_cm-1": [3026, 3080], "kinetic_energy_percent": {"H": 93}}], "zero_point_energy_meV_per_atom": 148.3, "vibrational_free_energy_meV_per_atom": {"50 K": 148, "100 K": 146, "200 K": 136, "298 K": 121, "600 K": 49, "1000 K": -89}, "vibrational_entropy_J_per_K_mol_atoms": {"50 K": 2.2, "100 K": 6.2, "200 K": 12.4, "298 K": 17.1, "600 K": 28.0, "1000 K": 38.2}, "isochoric_heat_capacity_J_per_K_mol_atoms": {"50 K": 4.1, "100 K": 7.3, "200 K": 10.6, "298 K": 13.0, "600 K": 18.3, "1000 K": 21.4}, "isochoric_specific_heat_at_298_K_J_per_g_K": 0.85, "mean_on_site_force_constant_N_per_m": {"K": 38, "H": 175, "P": 999, "O": 390}, "rms_displacement_along_one_axis_at_298_K_Å": null, "rms_displacement_along_one_axis_at_0_K_Å": null, "rms_displacement_by_axis_at_298_K_Å": null}, "ground_state": {"method": "r²SCAN", "program": "dft", "energy_above_hull_meV_per_atom": 18, "magnetic_order": "none"}, "notes_on_the_results": {"notes": ["The zone's boundary is listed only where a wave doubles the cell. The softest mode there has 47% of its kinetic energy on O, 29% on P and 22% on K, and moves the atoms mostly along a.", "A mode at Γ or on the zone's boundary is too soft, beside the calculation's noise, to be sure of its frequency or that it's real, so the displacements are unsettled and may be far off, and the sums at 50 to 200 K are less sure than the rest."]}, "run_times": {"this_property": ["r²SCAN single point, 568 runs: from 7 s (42 atoms, 32 k-points) to 69 s (84 atoms, 16 k-points) on 16 vCPUs, summing to 3.2 h.", "r²SCAN DFPT permittivity and Born charges with their ground state (42 atoms, 3×3×3 k-mesh, further k-points of its own for the field's response): 22 s on 16 vCPUs (AMD EPYC).", "phonopy, phonon spectrum and thermal properties from given force constants (42 atoms): 21 s on 4 vCPUs (AMD EPYC).", "phonopy, phonon density of states from given force constants (42 atoms): 8 s on 4 vCPUs (AMD EPYC).", "phonopy, phonon dispersion from given force constants (42 atoms): 2 s on 4 vCPUs (AMD EPYC).", "Together these used 51 vCPU-hours."]}}